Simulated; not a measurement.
{"formula": "Rh3Tl2S2", "space_group": "R-3m", "property": "electric field gradients and quadrupole couplings", "method": {"name": "r²SCAN", "program": "dft", "known_error": "In our tests on 74 crystals, 83 quadrupole couplings of various elements lay typically 10% from the measured ones, and within 25% four times in five, though small ones can be far off."}, "notes": ["The gradients are for atoms at rest. Vzz is the tensor's principal value of largest size. A coupling is the size of eQVzz/h, for the isotope's tabulated quadrupole moment Q (Stone, IAEA, INDC(NDS)-0833, 2021). A site's number counts its element's sites in the structure's order.", "Spin–orbit coupling is left out, which can move the gradients at and beside Tl. In our tests it moved some heavy elements' by next to nothing, and Bi's in Bi₂Se₃ by over half.", "We haven't compared a gradient at Tl1 and Tl2 with measurement, so the known error doesn't cover it."], "structure": {"cell": {"a": 5.689, "c": 14.077}, "sites": [["Rh", "9d", 0.5, 0, 0.5], ["Tl", "3a", 0, 0, 0], ["Tl", "3b", 0, 0, 0.5], ["S", "6c", 0, 0, 0.2805]], "relaxed_in": "r²SCAN", "starting_structure": "a calculated one from the Materials Project"}, "values": {"sites": {"Rh": {"Vzz_1e21_V_per_m2": -2.24, "asymmetry": 0.35}, "Tl1": {"Vzz_1e21_V_per_m2": -52.9, "asymmetry": 0.0}, "Tl2": {"Vzz_1e21_V_per_m2": 50.1, "asymmetry": 0.0}, "S": {"Vzz_1e21_V_per_m2": -4.27, "asymmetry": 0.0, "Vzz_axis": "along c", "isotope": "33S", "quadrupole_coupling_size_MHz": 7.16, "highest_NQR_line_MHz": 3.58}}}, "ground_state": {"method": "r²SCAN", "program": "dft", "energy_above_hull_meV_per_atom": 0, "magnetic_order": "none"}, "notes_on_the_results": {"notes": ["By Löwdin's projections, S's p orbital along the axis of Vzz holds 1.52 electrons, and the two across it 1.43 each on average. These counts move charge from anions to cations, so they compare only between sites with like neighbours, and to about 0.03 electron. In our tests an imbalance of under 0.2 electron followed the gradient poorly.", "At Rh, Tl1 and Tl2, a coarser mesh of k-points may change the gradient by up to a quarter, or by 0.04 × 10²¹ V/m² where it is small."]}, "run_times": {"this_property": ["r²SCAN single point with electric field gradients (7 atoms, 15×15×15 k-mesh): 10 s on 16 vCPUs (AMD EPYC).", "r²SCAN single point with electric field gradients (7 atoms, 11×11×11 k-mesh): 17 s on 4 vCPUs (AMD EPYC).", "r²SCAN single point (7 atoms, 9×9×9 k-mesh): 14 s on 4 vCPUs (AMD EPYC).", "Together these used 4.7 vCPU-minutes."]}}